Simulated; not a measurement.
{"formula": "BaPd3Au9", "space_group": "C2/m", "property": "optical response and colour of a metal", "method": {"name": "r²SCAN", "program": "dft", "known_error": "In our tests on 21 metals, its reflectance near 633 nm missed the measured one by 4 percentage points in the median, but by 19 to 28 in copper, TiN and AuAl₂, and in an earlier test by 38 in VN."}, "notes": ["The spectrum is that of independent particles, without local fields or spin–orbit coupling. The free electrons' damping isn't calculated, but taken as 0.1 eV. The transitions between bands are smeared by 0.1 eV, and their lifetimes, which would smooth peaks and dips, are left out.", "A reflectance is a flat surface's at normal incidence, and the colour is that of its mirror reflection in daylight. They and ε are means over polarisations. The film is free-standing and has that mean ε, and the sunlight is AM1.5G. The sphere is far smaller than the wavelength, and a value for a range is a mean over photon energy.", "r²SCAN puts the filled d bands of Au too high, so any transitions from them begin too low, in a true metal by some tenths of an eV.", "The lowest plasmon is taken as the first energy at which ε₁ rises through zero with an ε₂ under 2, or under 5 if that zero is sharp."], "structure": {"cell": {"a": 5.664, "b": 13.308, "c": 7.055, "beta": 111.63}, "sites": [["Ba", "2a", 0, 0, 0], ["Pd", "2c", 0, 0, 0.5], ["Pd", "4e", 0.25, 0.25, 0], ["Au", "2d", 0, 0.5, 0.5], ["Au", "8j", 0.1077, 0.388, 0.2205], ["Au", "8j", 0.1441, 0.1766, 0.3461]], "relaxed_in": "r²SCAN", "starting_structure": "a calculated one from the Alexandria database"}, "values": {"unscreened_plasma_energy_of_free_electrons_eV": 4.35, "least_unscreened_plasma_energy_over_polarisations_eV": 3.73, "polarisation_of_plasmon_and_onset": "in the direction in which the crystal conducts best", "lowest_plasmon_eV": null, "interband_onset_eV": null, "reflectance_percent": {"450 nm": 48, "550 nm": 50, "633 nm": 55, "650 nm": 55}, "permittivity_at_633_nm": {"ε1": -3.7, "ε2": 15}, "interband_ε2": {"0.5 eV": 53, "0.75 eV": 43, "1 eV": 36, "1.25 eV": 26, "1.5 eV": 20, "2 eV": 14, "3 eV": 11, "5 eV": 5.5}, "plasmonic_quality_−ε1/ε2_at_633_nm": 0.25, "colour_CIELAB": {"L*": 77, "a*": 2, "b*": 3, "C*": 4}, "sunlight_absorbed_by_an_opaque_piece_percent": 40, "daylight_through_a_10_nm_film_percent": 32, "width_of_hyperbolic_range_eV": 0.0, "absorption_of_a_small_sphere_in_water_um2_per_um3": {"400 to 700 nm": 20, "700 to 1350 nm": 5.8}, "mean_interband_ε2_from_800_to_2500_nm": 35}, "ground_state": {"method": "r²SCAN", "program": "dft", "energy_above_hull_meV_per_atom": 21, "magnetic_order": "none"}, "notes_on_the_results": {"notes": ["The free electrons' plasma energy is 4.35 eV (4.7 nearly perpendicular to the ab plane, 4.5 along b and 3.7 at 4° from a). The plasmon is given for light polarised in the direction in which the crystal conducts best. That polarisation's ε₁ first rises through zero at 6.61 eV, but with an ε₂ of 3.6 that is too damped to count as a plasmon. With such a loss a zero counts only if its width is under a fifth of its energy, and this one's width is more than that energy. That polarisation has no plasmon up to 24 eV.", "For light polarised in the direction in which the crystal conducts best, the ε₂ of the transitions between bands is already over 1 at 0.3 eV, the lowest energy that is looked at, so no onset is given.", "At 633 nm, depending on the polarisation, the reflectance runs from 53 to 57%, a contrast of 4 points.", "The absorption of a small sphere of it in water has no strong, clear peak between 0.5 and 5 eV, but rises to 84 μm² per μm³ by 5 eV. The sphere's plasmon needs ε₁ near −3.5 and a small ε₂.", "From 6.49 eV to 6.81 eV, ε₁ is negative for one polarisation and positive for another, and that is the widest of several such stretches. But to count as hyperbolic it has to be larger in size than ε₂ in both, and no such range is 0.05 eV wide. Within that stretch it comes nearest at 6.72 eV, where ε is −0.08 + 3.6i along b and 0.08 + 3.5i at 51° from c."]}, "run_times": {"this_property": ["r²SCAN single point with independent-particle optics (13 atoms, 240 k-points, 211 bands, k·p interpolation between the k-points): 3.2 min on 16 vCPUs (Intel Xeon)."]}}